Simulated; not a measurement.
{"step": "MoH2Cp2* → MoHCp2* + H*", "covered_by": "NH*, 8 in the cell, or 4.6 a nm²", "abbreviations": {"Cp": "cyclopentadienyl, C5H5"}, "face": "Mo(110)", "about": "Part of a network of reactions for the thermal atomic layer deposition of Mo on itself. The slab was cut from the crystal at rev-vdW-DF2's lattice (a = 3.149 Å), and is 6.7 Å thick, with its lowest 50% of atoms held. In rev-vdW-DF2's tests of this slab with Cl, CO and an adatom, a finer k-mesh than the energies' moved an energy of adsorption by up to 0.03 eV (1.5%), a wider cell (where the site was the same) by 0.02 eV (0.8%), and more held layers by 0.02 eV (0.9%), where the percentages are of those energies' mean size. ", "method": "Plane-wave PAW DFT in our DFT code. rev-vdW-DF2 made the structures and vibrations, from starts that learned potentials proposed, and r²SCAN+rVV10, optB88-vdW and RPBE are single points on those structures. optB88-vdW is close kin to rev-vdW-DF2, so their agreement shows little. RPBE has no dispersion, so it binds large fragments too weakly, to the slab and to each other. A star marks what is adsorbed. Energies are electronic, with no zero-point energy unless they say so. PET-MAD ran with D3 dispersion. The slab is Mo100, with its lowest 50 atoms held, in a cell of 1.75 nm² by 25 Å, with a dipole correction. Its k-mesh is 2×2 shifted for structures and 3×3 for energies, which are extrapolated from a Gaussian smearing of 0.2 eV. Each energy had a search for lower electronic states. rev-vdW-DF2's also tested for a magnet, and the other methods have spin only where it found one. In a bond or a structure the slab's atoms are marked (s) and the layer's (l), and z is from the slab's highest atom under the layer alone. Atoms count as bonded within 1.22 times the sum of their covalent radii plus 0.1 Å, and hollows of different stacking aren't told apart. Wavenumbers are with the slab held still, so by the reduced mass the stretch of a bond to one of its atoms is too low, by up to about half where that atom is much the lighter. The layer is held still too, so the stretch of a heavy atom's bond to one of its light atoms can be several times too low. The layer's copies are spectators, and whatever the equation names is added to them. Every structure has that same count, which stay whole on the slab but are arranged anew, and its energy is taken against the layer alone, as its own search arranged it, which needn't be the lowest way. What is added can squeeze the spectators into the rest of a small cell, which can cost more than on a wide face at this coverage. Only a metal atom that is added, bare or in a complex, may bond to spectators, and not if one of its ligands is their like. Any other bond to one counts as another species, and so as another step. Whether such a layer would form, or last at a process's temperature, isn't tested here. Each reactant and product is at its lowest found, in a cell of its own with the whole layer. But MoH2Cp2* was sought by landing the free molecule, so a lower form may lie behind a barrier. A path may pass through such a form, and the values still count from the given one.", "the_layer_alone_in_rev-vdW-DF2": {"copies_by_their_bonds": {"N to 3 Mo": 6, "N to 4 Mo": 2}}, "search": "The learned potential PET-MAD began 18 scans and 40 guesses with the bonds half made, tried tops in 80 further arrangements of the spectators, and refined the lowest. A further search put DFT's top on the clean face among the spectators. DFT tried only the lowest few paths, and a lower one may exist. Moves between sites, of the spectators too, are taken to be faster than the step.", "known_errors": ["Against 15 barriers of small molecules on Ru, Rh, Ir and NiAl, derived from measurements (three are those of functionals that match molecular beams, one of them RPBE), the mean absolute error was 0.41 eV (46% of the mean size) in rev-vdW-DF2, 0.50 (55%) in r²SCAN+rVV10, 0.35 (39%) in optB88-vdW and 0.16 (18%) in RPBE. On average rev-vdW-DF2 put the 7 from the gas 0.56 eV (77%) too low, the 5 splittings on the surface 0.29 eV (31%) too low and the 3 recombinations 0.28 eV (22%) too high. In rev-vdW-DF2, 29 differences between them of over 0.2 eV (0.87 on average) were 58% off, and 86% had the right sign. So rev-vdW-DF2 missed our pass mark (0.2 eV and 25%, with differences under 50% off and 85% right in sign). RPBE met it. Trends between faces are barely tested. No measured case had a halogen, a precursor or a large ligand, or was on Mo or a silicide.", "In all 26 whole reactions that were checked against tabulated enthalpies (of metal halides, carbonyls and RuO₄), all four methods put the way from the gaseous precursor to the film too far uphill, by a mean 1.6 to 1.9 eV a molecule (47% to 57% of the mean size). Their spread doesn't show this error, and how it's shared among the steps is unknown.", "That check is of clean faces. Among spectators only two values were checked, water's binding among O on Ru and CO's barrier to burning among O on Rh (with 0.44 of a layer, against the measured 0.5), and the mean absolute error was 0.18 eV (20% of the mean size) in rev-vdW-DF2, 0.33 (37%) in r²SCAN+rVV10, 0.18 (21%) in optB88-vdW and 0.27 (30%) in RPBE. These are too few for a pass.", "A lower arrangement may exist. A fragment that is no step's reactant has seldom had such a start.", "Of 161 random states and tops on covered faces, a search twice as long from another seed found one lower by over 0.1 eV for 29 (18%), by 1.12 eV at most, and only a higher one for 25. It found one for 1 of the 2 that had none.", "In 14 random cases with no spin in the narrower cells, VASP's r²SCAN+rVV10 gave the saddles' heights over their two ends within 0.008 eV of this program's on average (1.0% of their mean size), and 0.04 eV at worst."], "outcome": "The top is a saddle that was converged on DFT's forces, with a negative curvature along its mode. DFT relaxations from its two sides gave the structures before and after it. Those could stop at 0.05 eV/Å, so either may be a shelf and no true minimum.", "top_above_the_reactants_eV": {"covered": {"rev-vdW-DF2": 0.13, "r²SCAN+rVV10": 0.15, "optB88-vdW": 0.13, "RPBE": 0.14, "range": "0.02 eV, 15% of their mean size (0.02 eV without RPBE)"}, "clean": {"rev-vdW-DF2": 0.12, "r²SCAN+rVV10": 0.15, "optB88-vdW": 0.13, "RPBE": 0.16}}, "top_above_the_free_molecule_eV": {"covered": {"rev-vdW-DF2": -3.85, "r²SCAN+rVV10": -4.16, "optB88-vdW": -3.69, "RPBE": -1.52, "range": "2.64 eV, 80% of their mean size (0.47 eV without RPBE)", "signs": "agree"}, "clean": {"rev-vdW-DF2": -4.5, "r²SCAN+rVV10": -4.88, "optB88-vdW": -4.28, "RPBE": -2.19}}, "rise_of_the_top_from_the_clean_face_eV": {"rev-vdW-DF2": 0.65, "r²SCAN+rVV10": 0.72, "optB88-vdW": 0.59, "RPBE": 0.67, "range": "0.13 eV, 20% of their mean size (0.13 eV without RPBE)", "signs": "agree"}, "entrance": "PET-MAD pressed the molecule through the layer onto the slab and lifted it off in several ways, and DFT relaxed only the highest point of the lowest one or two, with the height of its centre held and springs that keep its bonds from stretching far, which can raise it. A point whose layer then moved by over 0.8 Å is passed over, so the easiest way in may be lower. It lay 3.2 Å from the slab, and at -0.43 eV against the free molecule in rev-vdW-DF2. So no clear barrier over the gas was seen, but the potential may hide one further in. The layer moved by up to 0.4 Å in that relaxation, so a point further in may lie higher.", "rates": {"about": "By transition-state theory, at kT/h over the highest in free energy of the top and the two sides, with no tunnelling, diffusion or count of equivalent paths. Where two fragments meet, a constant is per site, and is to be multiplied by both coverages. The adsorbate's atoms vibrate harmonically on a rigid slab, with imaginary modes and those under 50 cm⁻¹ raised to that, which understates the entropy of what is loosely bound. They leave out the layer's own vibrations and the entropy of its arrangements. The products apart have no energy here, so no rise to them is counted.", "°C": [200, 300, 400], "forward": {"rev-vdW-DF2_zero_point_change_to_the_top_eV": -0.05, "rev-vdW-DF2_prefactor_over_the_top_at_300_°C_per_s": "1.0e+13", "log10_rate_constant_per_s": {"rev-vdW-DF2": [12.2, 12.4, 12.5], "r²SCAN+rVV10": [11.9, 12.2, 12.4], "optB88-vdW": [12.1, 12.3, 12.5], "RPBE": [12.0, 12.2, 12.4], "range": [0.3, 0.2, 0.1], "range_without_RPBE": [0.3, 0.2, 0.1]}}, "from_the_gas": {"about": "Of an ideal gas that is trapped at every collision, and then either leaves or takes this step, on 15 sites a nm². It assumes a free way to where the path begins, which may be a ready hole in the layer, so the real chance may be orders of magnitude lower.", "collisions_per_site_and_s_at_10_Pa": [5300.0, 4900.0, 4500.0], "log10_chance_per_collision_if_the_way_in_is_free": {"rev-vdW-DF2": [0.0, 0.0, 0.0], "r²SCAN+rVV10": [0.0, 0.0, 0.0], "optB88-vdW": [0.0, 0.0, 0.0], "RPBE": [0.0, 0.0, 0.0], "range": [0.0, 0.0, 0.0], "range_without_RPBE": [0.0, 0.0, 0.0]}}}, "in_rev-vdW-DF2": {"apart": {"MoH2Cp2*": "Mo to 4 Mo; C to 2 Mo (×4); C to 1 Mo; H to 1 Mo (×2)"}, "along_the_path": {"before": {"eV_against_the_top_on_the_structures_mesh": -0.12, "parting_Mo1–H22_Å": 1.86, "bonded": "Mo to 4 Mo; C to 2 Mo (×4); C to 1 Mo; H to 1 Mo (×2)"}, "top": {"eV_against_the_top_on_the_structures_mesh": 0.0, "parting_Mo1–H22_Å": 2.49, "bonded": "Mo to 4 Mo; C to 1 Mo (×2); C to 2 Mo (×3); H to 2 Mo; H to 1 Mo"}, "after": {"eV_against_the_top_on_the_structures_mesh": -0.14, "parting_Mo1–H22_Å": 3.47, "bonded": "Mo to 4 Mo; C to 2 Mo (×4); C to 1 Mo; H to 3 Mo; H to 1 Mo"}}, "at_the_top": {"bonds_to_the_slab_Å": {"Mo1–Mo(s)": [2.67, 2.7, 2.81, 3.25], "C2–Mo(s)": [2.28], "C4–Mo(s)": [2.19], "C6–Mo(s)": [2.3, 2.58], "C8–Mo(s)": [2.33, 2.5], "C10–Mo(s)": [2.35, 2.47], "H22–Mo(s)": [1.87, 2.0], "H23–Mo(s)": [1.92]}, "own_bonds_Å": {"Mo1–C4": 2.42, "C2–C4": 1.49, "Mo1–H5": 2.1, "C4–C6": 1.49, "C6–C8": 1.5, "C2–C10": 1.5, "C8–C10": 1.49, "Mo1–C12": 2.35, "Mo1–C14": 2.31, "C12–C14": 1.43, "Mo1–C16": 2.32, "C14–C16": 1.44, "Mo1–C18": 2.35, "C16–C18": 1.43, "Mo1–C20": 2.37, "C12–C20": 1.43, "C18–C20": 1.43, "Mo1–H23": 1.83}, "bader_charge_e": -1.74, "bader_charges_e": {"Mo1": 0.75, "C2": -0.23, "C4": -0.33, "C6": -0.26, "C8": -0.27, "C10": -0.27, "C12": -0.13, "C14": -0.15, "C16": -0.14, "C18": -0.11, "C20": -0.17}, "work_function_eV": {"the_layer_alone": 3.69, "with_it": 3.25}, "wavenumbers_cm-1": "203i 52 63 84 103 122 151 178 204 220 290 307 314 323 341 419 485 492 549 566 573 693 701 748 752 764 776 790 801 802 807 817 832 845 887 890 896 915 950 961 970 982 1012 1028 1039 1090 1137 1174 1183 1185 1226 1232 1269 1297 1335 1342 1360 1390 1395 2653 2938 3013 3021 3031 3038 3116 3128 3138 3147", "to_the_nearest_spectators_Å": ["H3–N(l) 2.85", "H7–N(l) 2.94", "H19–H(l) 2.99"], "structure_Å": "Mo1 0.00 0.00 2.03; C2 3.41 -0.97 1.96; H3 3.75 -0.06 2.47; C4 1.98 -1.38 2.13; H5 1.48 -1.05 3.08; C6 1.97 -2.86 1.90; H7 1.19 -3.44 2.39; C8 3.38 -3.37 1.94; H9 3.60 -4.23 2.59; C10 4.28 -2.18 1.96; H11 5.17 -2.18 2.59; C12 -0.51 1.97 3.20; H13 -0.15 2.94 2.87; C14 0.16 1.06 4.07; H15 1.13 1.23 4.54; C16 -0.67 -0.09 4.25; H17 -0.46 -0.96 4.87; C18 -1.85 0.10 3.47; H19 -2.67 -0.60 3.36; C20 -1.76 1.37 2.82; H21 -2.56 1.86 2.26; H22 1.94 1.41 1.35; H23 -0.69 -1.68 1.74; Mo(s) -1.23 -1.22 -0.04; Mo(s) -2.06 1.36 -0.08; Mo(s) 1.53 -1.18 -0.01; Mo(s) 0.71 1.53 -0.04; Mo(s) 4.27 -1.13 -0.15; Mo(s) 2.46 -3.72 -0.18; Mo(s) 5.06 -3.60 0.10; Mo(s) 3.38 1.52 -0.03; N(l) 4.86 2.27 1.26; N(l) -0.59 -5.46 1.20; H(l) -4.30 -2.86 2.28"}}, "doubts": ["Some of these results are doubtful; see the notes after them."], "notes_on_the_results": {"doubts": ["MoH2Cp2* has a ring that lies on the surface, and holds its Mo by only one carbon, so it's well on the way to splitting.", "MoH2Cp2* on the clean face has a ring that lies on the slab, and holds its Mo by only one carbon, so it's well on the way to splitting.", "In rev-vdW-DF2 2 of 5 starts of MoH2Cp2* on the clean face didn't stay as they were. The lowest of those became MoH2(cyclo[CCHCHCHCH])(Cp)* + H*, 0.69 eV below the given state, which may be short-lived.", "On PET-MAD 19 of 64 starts of MoH2Cp2* on the clean face broke up, so it may split as it lands. Its state is only the lowest that stayed whole."]}, "run_times": ["a search for a fragment's layers with the learned potential PET-MAD (158 atoms): 1,638 s on 16 vCPUs (AMD EPYC).", "anneals by molecular dynamics, and relaxations with a learned potential, and not DFT (116 atoms): 90 s on one shared H100.", "relaxations with a learned potential, and not DFT (116 atoms): 1 s on one shared H100.", "rev-vdW-DF2 relaxation of a slab in our DFT code, 4 runs (116 atoms): 128 to 155 s each on 16 vCPUs (AMD EPYC).", "rev-vdW-DF2 single point on a slab in our DFT code, with a search for lower electronic states, 4 runs (116 to 139 atoms): 83 to 622 s each on 16 vCPUs (AMD EPYC).", "a search for a fragment's poses with the learned potential PET-MAD (123 atoms): 732 s on 16 vCPUs (AMD EPYC).", "a search for a step's saddles with the learned potential PET-MAD, 3 runs (123 to 139 atoms): 623 to 1,125 s each on 16 vCPUs (AMD EPYC, Intel Xeon).", "a search for a fragment's poses among spectators with the learned potential PET-MAD (139 atoms): 2,555 s on 16 vCPUs (Intel Xeon).", "rev-vdW-DF2 search for a saddle and its ends in our DFT code, with the learned potential PET-MAD choosing the steps, 3 runs (139 atoms): 1,221 to 2,413 s each on 16 vCPUs (AMD EPYC, Intel Xeon).", "r²SCAN+rVV10 single point on a slab in our DFT code, with a search for lower electronic states, 2 runs (116 to 139 atoms): 386 to 853 s each on 16 vCPUs (AMD EPYC, Intel Xeon).", "optB88-vdW single point on a slab in our DFT code, with a search for lower electronic states, 2 runs (116 to 139 atoms): 137 to 286 s each on 16 vCPUs (AMD EPYC, Intel Xeon).", "RPBE single point on a slab in our DFT code, with a search for lower electronic states, 2 runs (116 to 139 atoms): 105 to 329 s each on 16 vCPUs (AMD EPYC, Intel Xeon).", "rev-vdW-DF2 force constants of an adsorbate by finite differences in our DFT code, 4 runs (139 atoms): 1,900 to 5,319 s each on 16 vCPUs (AMD EPYC, Intel Xeon)."]}